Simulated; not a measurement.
{"material": "amorphous GeSe", "nominal_atomic_percent": {"Ge": 50.0, "Se": 50.0}, "how_its_cells_were_made": "A learned potential (a NEP) cooled 6 melts of about 100 atoms (starting temperature 1200 K) at 0.7 K/ps, under 0.3 GPa, and another, PET-MAD, annealed them. VASP, in r²SCAN+rVV10 without spin, then relaxed each glass's atoms and volume at 0 K. The melts were cooled under a load, which was chosen to bring six trial glasses near their measured densities. So fast a quench leaves more disorder than a real glass has, and the composition may really crystallise or unmix.", "cell": "Number 1 of 6. One cell's values scatter about the glass's.", "atoms_in_the_cell": {"Ge": 50, "Se": 50}, "structure": {"method": "A learned potential's quench, last relaxed in r²SCAN+rVV10 by our DFT code.", "cubic_cell_side_angstrom": 13.853, "positions_angstrom": {"Ge": [[7.21, 7.68, 7.88], [4.43, 0.99, 0.76], [1.3, 11.23, 4.9], [3.96, 6.32, 11.03], [9.8, 8.15, 10.96], [4.04, 11.22, 1.95], [0.3, 5.82, 11.71], [12.08, 12.03, 4.08], [3.01, 12.18, 7.59], [0.69, 9.69, 2.05], [4.41, 3.41, 1.31], [11.25, 1.51, 5.12], [5.43, 2.48, 5.75], [9.11, 2.88, 7.92], [12.58, 0.15, 8.13], [13.09, 8.33, 13.35], [9.91, 12.3, 9.24], [3.69, 5.32, 7.09], [6.52, 4.96, 12.43], [13.12, 11.86, 11.57], [5.32, 11.85, 8.37], [1.27, 13.48, 8.89], [6.34, 10.25, 2.0], [11.88, 9.79, 5.59], [10.78, 4.82, 13.49], [6.17, 13.57, 3.67], [5.57, 12.85, 11.76], [11.23, 6.08, 6.85], [12.04, 8.55, 9.69], [11.91, 0.71, 1.16], [7.25, 9.03, 10.33], [2.46, 4.83, 0.59], [1.59, 4.98, 4.58], [3.82, 13.55, 2.83], [7.32, 11.06, 11.92], [10.35, 0.87, 11.41], [3.18, 12.48, 12.48], [11.57, 7.18, 3.02], [8.16, 0.01, 0.87], [5.1, 6.88, 1.17], [3.9, 8.51, 8.09], [4.22, 3.35, 3.75], [7.27, 3.96, 6.57], [7.13, 11.11, 6.73], [11.32, 3.99, 8.23], [8.86, 4.44, 11.52], [10.36, 3.65, 3.46], [13.07, 4.76, 0.93], [0.41, 3.16, 9.51], [9.02, 7.03, 6.16]], "Se": [[8.72, 10.18, 8.53], [4.82, 10.0, 9.91], [12.58, 2.84, 2.4], [6.33, 0.95, 13.0], [12.07, 5.29, 4.7], [6.67, 8.01, 2.66], [2.35, 0.59, 13.44], [6.47, 4.63, 1.03], [13.12, 13.65, 5.68], [0.22, 12.14, 2.62], [12.85, 0.29, 11.79], [1.25, 6.05, 2.3], [13.53, 8.59, 4.17], [1.6, 11.69, 10.75], [2.86, 13.06, 5.38], [2.02, 9.98, 7.49], [1.5, 5.25, 9.58], [6.21, 0.28, 6.01], [10.7, 7.34, 13.09], [3.74, 2.86, 7.32], [7.38, 1.55, 2.68], [12.25, 11.06, 9.39], [12.32, 10.7, 13.42], [9.87, 8.56, 4.44], [13.27, 2.67, 7.33], [3.1, 10.45, 13.73], [6.07, 5.45, 8.06], [12.87, 7.67, 7.54], [12.05, 3.68, 10.49], [2.87, 9.72, 3.46], [5.67, 0.01, 9.64], [4.16, 5.63, 4.55], [7.91, 10.23, 0.2], [9.65, 5.33, 1.75], [5.74, 9.02, 6.31], [8.08, 2.57, 10.09], [0.79, 3.44, 13.38], [2.09, 1.59, 10.0], [9.85, 1.69, 13.8], [4.54, 3.97, 11.6], [9.27, 6.06, 9.74], [7.52, 11.57, 3.62], [6.0, 7.32, 12.55], [1.96, 2.66, 3.77], [0.2, 8.41, 11.0], [8.09, 5.28, 4.77], [9.45, 12.26, 11.69], [2.37, 6.77, 12.96], [9.65, 0.79, 6.92], [10.5, 13.77, 3.23]]}}, "density": {"method": "The volume that VASP's r²SCAN+rVV10 gave after the learned potential's quench.", "known_error": "It was about 4% under the measured density in 32 chalcogenide glasses and films.", "g_per_cm3": 4.73}, "thermal_conductivity": {"method": "Calculated by the harmonic theory of Allen and Feldman, in r²SCAN+rVV10 without spin, by our plane-wave PAW DFT code. That relaxed the cell's atoms again at its volume, to 0.003 eV/Å, and found its force constants by perturbation theory, at 300 eV and Γ. They were interpolated to 4×4×4 wavevectors, with the long-ranged forces of the Born charges. A mode's diffusivity sums its couplings to the others by the heat flux, and we gave that sum's delta function a Gaussian's standard deviation of 0.41 meV, which is four spacings of the lower half of the modes. The modes have Bose–Einstein statistics, and the structure is frozen at every temperature. Anharmonicity, the long free paths of sound waves, any electrons' heat and a film's interfaces are left out.", "known_error": "It usually reads low, and it failed its check on changes. For about 35 chalcogenide glasses and films at room temperature, it gave a median of about 0.75 of the measured value, and 0.6 to 1.15 for eight in ten. Most bulk selenides read about 0.7, as did Ge₂Sb₂Te₅, the best-measured film, while one laboratory's films and two Te-rich glasses mostly read high. It followed the changes among bulk Ge–Ga–Se glasses, but among like tellurides it did worse than assuming none. Other temperatures are unchecked, and many such glasses soften or crystallise below 600 K.", "at_300_k_w_per_m_k": 0.212, "along_x_y_and_z_at_300_k_w_per_m_k": [0.224, 0.198, 0.213], "by_temperature_w_per_m_k": {"100 K": 0.186, "150 K": 0.201, "200 K": 0.207, "250 K": 0.21, "300 K": 0.212, "400 K": 0.214, "500 K": 0.215, "600 K": 0.215}}, "dielectric_response": {"method": "Perturbation theory in r²SCAN+rVV10 by our DFT code, on one shifted k-point, with the ions' part from the harmonic modes at Γ. One soft mode can dominate that part in a cell.", "known_error": "These weren't checked against measurements, and defect levels in a quenched cell's gap can inflate them. In 99 chalcogenide cells the electronic constant was a median 6% above that of a method in VASP, and the static one 9%. In this cell, the program warned that the k-points may be too few for this response.", "electronic_dielectric_constant": 12.0, "static_dielectric_constant": 22.3, "mean_born_charges_e": {"Ge": 2.03, "Se": -2.03}}, "run_times": ["r²SCAN+rVV10 relaxation, perturbation theory with a field and Allen–Feldman sums in our DFT code (100 atoms): 1,035 s on 16 vCPUs (AMD EPYC)."]}